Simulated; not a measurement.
{"formula": "YPd4Sn6", "space_group": "I-42m", "property": "orbital make-up of the electronic states", "method": {"name": "r²SCAN, with Löwdin's projections of the states", "program": "our DFT code", "known_error": "In our tests on 61 crystals, our DFT code and VASP agreed within 0.05 eV on a centre and 1 point on a share nine times in ten, but another choice of orbitals often changes a share by 10 to 60% of itself, and typically moves a centre by 0.1 eV, or by 0.3 for an early metal's d and 0.7 for a metal's p."}, "notes": ["Our DFT code projects the states on free atoms' orbitals, made orthogonal by Löwdin's method, and our own script averages over energy, so counts and shares are approximate.", "A shell's centre is the mean energy of the middle 80% of its filled states, over all its element's atoms, and its marks are the means around their 10% and 90% points. Its count includes its share of the bonds, so a formally empty shell has one too.", "Energies are from the Fermi level, and states are counted down to −12 eV, or −17 for Y 4d, Sn 5s and Sn 5p. A shell may have gaps between its marks, so its centre is a mean and needn't be a level. Weight in a distant band can pull a mark far out, and the centre too.", "Densities of states are of both spins, and are converged to about 5%, except beside narrow peaks and in dips. Those at the Fermi level are averaged over about 0.1 eV, so beside a steep edge they take in its tail.", "The rest of the states lies in shells that aren't named, such as most elements' outer s, or in no orbital, as between the atoms. Most metals' empty p shells aren't projected on, so their neighbours' counts and shares take in part of that weight.", "The d shell of Y is wide enough to take in part of the neighbours' states, so its weight in the filled states and at the Fermi level can be too high.", "These states are calculated without spin–orbit coupling, which would split Sn 5p."], "structure": {"cell": {"a": 7.13, "c": 9.767}, "sites": [["Y", "2a", 0, 0, 0], ["Pd", "8i", 0.1974, 0.1974, 0.4276], ["Sn", "4c", 0, 0.5, 0], ["Sn", "8i", 0.1551, 0.1551, 0.7051]], "relaxed_in": "r²SCAN", "starting_structure": "a calculated one from the Alexandria database"}, "values": {"filled_shells": {"Y 4d": {"electrons_per_atom": 1.9, "centre_eV": -2.72, "lower_mark_eV": -7.2, "upper_mark_eV": -0.3}, "Pd 4d": {"electrons_per_atom": 9.3, "centre_eV": -3.9, "lower_mark_eV": -5.4, "upper_mark_eV": -2.5}, "Sn 5s": {"electrons_per_atom": 1.5, "centre_eV": -7.62, "lower_mark_eV": -9.8, "upper_mark_eV": -2.2}, "Sn 5p": {"electrons_per_atom": 2.6, "centre_eV": -3.3, "lower_mark_eV": -6.9, "upper_mark_eV": -0.7}}, "states_at_the_fermi_level_per_eV_per_atom": 0.48, "mean_states_per_eV_per_atom_in_ranges_from_the_fermi_level": {"−1.5 to 0 eV": 0.38, "−0.3 to 0 eV": 0.52, "0 to 0.3 eV": 0.49, "0 to 1.5 eV": 0.44}, "shares_at_the_fermi_level_percent": {"Sn 5p": 45, "Pd 4d": 20, "Sn 5s": 17, "Y 4d": 13, "the rest": 6}, "states_at_the_fermi_level_per_eV_per_atom_of_its_element": {"Y 4d": 0.67, "Pd 4d": 0.26, "Sn 5s": 0.15, "Sn 5p": 0.4}}, "ground_state": {"method": "r²SCAN", "program": "our DFT code", "energy_above_hull_meV_per_atom": 101, "magnetic_order": "none"}, "notes_on_the_results": {"notes": ["Within 1.5 eV of the Fermi level the density of states, per eV and atom and averaged over about 0.1 eV, is highest (0.60) at +1.25 eV. Within 1.5 eV of the Fermi level it is lowest (0.23) at +1.00 eV.", "The remaining notes are on the crystal's structure and ground state.", "The crystal's relaxation began in space group Fmm2 with 11 atoms in the primitive cell, and ended within 0.03 Å of the higher symmetry of space group I-42m."]}, "run_times": {"this_property": ["Our DFT code, r²SCAN single point with density of states (11 atoms, 7×7×7 k-mesh, 13×13×13 k-mesh for the density of states): 1.9 min on 16 vCPUs (Intel Xeon)."]}}